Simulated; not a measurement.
{"formula": "Ba8RhPt2Au", "space_group": "P2/m", "property": "electric field gradients and quadrupole couplings", "method": {"name": "r²SCAN", "program": "dft", "known_error": "These runs use's own PAW data, which differ from the ground state's."}, "notes": ["The gradients are for atoms at rest. Vzz is the tensor's principal value of largest size. A coupling is the size of eQVzz/h, for the isotope's tabulated quadrupole moment Q (Stone, IAEA, INDC(NDS)-0833, 2021). A site's number counts its element's sites in the structure's order.", "Spin–orbit coupling is left out, which can move the gradients at and beside Pt and Au. In our tests it moved some heavy elements' by next to nothing, and Bi's in Bi₂Se₃ by over half.", "At Ba1, Ba2, Ba3, Rh and Pt, a coarser mesh of k-points may change the gradient by up to a quarter, or by 0.04 × 10²¹ V/m² where it is small.", "We haven't compared a gradient at Pt with measurement, so the known error doesn't cover it."], "caution": "Some of these results are doubtful; see the notes after them.", "structure": {"cell": {"a": 7.524, "b": 9.318, "c": 7.563, "beta": 90.47}, "sites": [["Ba", "2m", 0.2845, 0, 0.698], ["Ba", "2n", 0.3012, 0.5, 0.6819], ["Ba", "4o", 0.2107, 0.2362, 0.1935], ["Rh", "1a", 0, 0, 0], ["Pt", "2l", 0.5, 0.2461, 0.5], ["Au", "1b", 0, 0.5, 0]], "relaxed_in": "r²SCAN", "starting_structure": "a calculated one from the Alexandria database"}, "values": {"sites": {"Ba1": {"Vzz_1e21_V_per_m2": 5.72, "asymmetry": 0.65, "isotope": "137Ba", "quadrupole_coupling_size_MHz": 32.6, "highest_NQR_line_MHz": 17.4}, "Ba2": {"Vzz_1e21_V_per_m2": 5.01, "asymmetry": 0.27, "isotope": "137Ba", "quadrupole_coupling_size_MHz": 28.6, "highest_NQR_line_MHz": 14.5}, "Ba3": {"Vzz_1e21_V_per_m2": -4.52, "asymmetry": 0.86, "isotope": "137Ba", "quadrupole_coupling_size_MHz": 25.8, "highest_NQR_line_MHz": 14.4}, "Rh": {"Vzz_1e21_V_per_m2": 0.44, "asymmetry": 0.86}, "Pt": {"Vzz_1e21_V_per_m2": 5.22, "asymmetry": 0.97}, "Au": {"Vzz_1e21_V_per_m2": 12.8, "asymmetry": 0.24, "Vzz_axis": "along b", "isotope": "197Au", "quadrupole_coupling_size_MHz": 169, "highest_NQR_line_MHz": 85.4}}}, "ground_state": {"method": "r²SCAN", "program": "dft", "energy_above_hull_meV_per_atom": 1, "magnetic_order": "none"}, "notes_on_the_results": {"notes": ["By Löwdin's projections in the DFT code, Au's d orbitals hold 9.71 electrons, and dxy + dx²−y² − (dxz + dyz)/2 − dz² is 0.00, with z along the axis of Vzz. These counts move charge from anions to cations, so they compare only between sites with like neighbours, and to about 0.03 electron. A positive imbalance makes Vzz more positive, but uneven p orbitals, which aren't counted, often outweigh it.", "The gradient at Pt is what is left of large parts that cancel.", "The gradient at Au is less sure than the known error says. Those of linear gold(I) were 11 to 38% too small, and those of square-planar gold(III) up to 1.9 mm/s off, most of all where the measured one is near zero.", "Where the asymmetry is near 1, Vzz's sign and axis say little."]}, "run_times": {"this_property": ["r²SCAN single point with electric field gradients (12 atoms, 360 k-points): 2.1 min on 4 vCPUs (Intel Xeon).", "r²SCAN single point with electric field gradients on a coarser k-mesh as a check (12 atoms, 160 k-points): 2.3 min on 4 vCPUs (Intel Xeon).", "r²SCAN single point (12 atoms, 160 k-points): 25 s on 16 vCPUs (AMD EPYC).", "Together these used 24 vCPU-minutes."]}}